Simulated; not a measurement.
{"formula": "MgZnSeS", "space_group": "P3m1", "property": "point defect", "of": {"defect": "Al on Mg's site"}, "method": {"name": "HSE06 supercell at one k-point, with the atoms held where r²SCAN left them after a search in PBEsol, and corrected for its size", "program": "VASP 6.6.1, with our DFT code for the band gap and the permittivities, and pydefect 0.10.1 for the correction"}, "notes": ["Charges from +1 to −1 were calculated, in a supercell of 48 atoms whose images lie 10.4 Å apart. There, at one mean-value k-point, away from Γ, VASP relaxed eleven defect structures with PBEsol, and then, with r²SCAN, the best at each charge that the defect held. A relaxation stops, often at its first step in the second functional, once it is predicted to gain under 4 meV more in the first or 8 meV in the second, and that gain is counted. One that runs out of steps may have up to 50 meV left. The size correction (after Kumagai and Oba) uses a static permittivity of 7.8 to 8.2 by axis.", "Only the nearest neighbours are listed, so longer bonds may be left out.", "The remaining notes are on the crystal's structure and ground state.", "The gap in r²SCAN is typically 20 to 30% too narrow, by our tests."], "caution": "Some of these results are doubtful; see the notes after them.", "structure": {"cell": {"a": 3.995, "c": 6.586}, "sites": [["Mg", "1a", 0, 0, 0], ["Zn", "1b", "1/3", "2/3", 0.4793], ["Se", "1b", "1/3", "2/3", 0.8512], ["S", "1a", 0, 0, 0.3727]], "relaxed_in": "r²SCAN", "starting_structure": "a calculated one from the Open Quantum Materials Database"}, "values": {"host_band_gap_eV": 2.86, "stable_charges": [1, 0], "transition_levels": [{"charges": "+1/0", "above_valence_band_eV": 2.81, "below_conduction_band_eV": 0.04, "kind": "shallow donor"}]}, "ground_state": {"method": "r²SCAN", "program": "our DFT code", "energy_above_hull_meV_per_atom": 86, "magnetic_order": "none"}, "notes_on_the_results": {"notes": ["VASP then ran HSE06 on two of the defect's structures and on the perfect cell, with the atoms held. Those are the states that were stable in r²SCAN or might become so, and the hybrid hasn't tested any other charge. The valence-band top is the perfect cell's highest level, moved by r²SCAN's step from its k-point to the true top, and the gap of 2.9 eV is HSE06's by our DFT code.", "As the Fermi level rises through the gap, the defect's charge goes from +1 to 0. (+1/0) is shallow: no deeper state of its electron was found, and a hydrogen-like model with a calculated band mass of 0.21 free-electron masses binds it by roughly 0.044 eV. No negative state was found to be stable in the gap.", "Counting from the valence-band top, the study from r²SCAN's energies, in the same gap, has (+1/0) shallow, about 0.044 eV from the conduction-band bottom by a hydrogen-like model.", "At a charge of +1, it has 1 S at 2.31 Å and 3 Se at 2.38 Å, where Mg had 1 S at 2.45 Å and 3 Se at 2.51 Å.", "In HSE06 some of the charge is in a band at a charge of 0, so that state is left out.", "These further numbers aren't settled. A state at a charge of 0 isn't counted, since some of the charge is in a band. If it is counted, then by HSE06's own states, at +1 and 0, (+1/0) lies 0.58 eV inside the conduction band. The energy of so spread an electron depends on the cell. At its one k-point, the perfect crystal's lowest empty level lies 0.96 eV above the conduction-band bottom, and the electron gains up to 0.12 eV by exchange with itself.", "A shallow level's depth isn't the hybrid's own, since the model takes its mass and permittivity from the study in r²SCAN. HSE06 often makes so wide a gap too narrow, by a few tenths of an eV or, in the widest, by over 2 eV, so levels may lie further from one edge or both than is given, and one just inside the true gap may be missed."], "on_the_method": {"known_error": "Twenty donors' levels were 0.13 eV from measured ones on average, but the eight deeper than 0.1 eV were 0.3 off and the worst 1.2."}}, "run_times": {"this_property": ["Our DFT code, r²SCAN single point (4 atoms, 144 k-points): 6 s on 4 vCPUs (AMD EPYC).", "Our DFT code, HSE06 single point (4 atoms, 144 k-points): 11 s on 16 vCPUs (AMD EPYC).", "Our DFT code, r²SCAN single point with band energies (4 atoms, 243 k-points, bands at 4 k-points): 6 s on 4 vCPUs (AMD EPYC).", "Our DFT code, r²SCAN DFPT Γ-point phonons, permittivity and Born charges with their ground state (4 atoms, 196 k-points, further k-points of its own for the field's response): 20 s on 4 vCPUs (AMD EPYC).", "pydefect, finite-size charge corrections, 11 runs: 2 to 3 s each on 4 vCPUs, summing to 26 s.", "Its runs, timed or not, include those on the perfect crystal, and the semilocal search for the defect's structures."]}}